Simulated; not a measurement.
{"material": "amorphous Si₀.₉B₀.₁O₁.₉₅ on monolayer WSe₂", "family": "amorphous insulators on monolayer channels", "design": {"channel": "WSe2", "host": "Si", "guest": "B", "share": 0.1, "nitrogen": 0}, "what": "one periodic stack of amorphous Si₀.₉B₀.₁O₁.₉₅ and monolayer WSe₂, with two interfaces", "formula": "W12B4H8O90Se24Si40", "method": "A stack is periodic, with one perfect trigonal prismatic sheet of 12 formula units between the two faces of a film of the insulator. The film was melted and quenched alone by the learned potential PET-MAD, with every mass set to 25 u, and four hydrogens on each face, which extra anions balance (two H₂O in an oxide). Restraints kept it within 21 Å, the anions apart, and each hydrogen on an anion near its face. That potential, with D3's dispersion, laid the sheet on the film and set the stack's height. Then r²SCAN+rVV10 relaxed its atoms for up to about eight steps at Γ, and r²SCAN at one other k-point lined up the sheet and the film's middle by the potentials at their atoms. The insulator's edges are medians over 6 cells of the glass alone, which PET-MAD quenched and r²SCAN relaxed. They are from PBE0 with 1/ε∞ of exact exchange, in one snapshot of PET-MAD's zero-point and 300 K vibrations. The sheet is cut from the 2H crystal, as r²SCAN+rVV10 relaxes that. Its edges are the free sheet's in HSE06, each moved as spin–orbit coupling moves r²SCAN's. The code is our DFT code, but for the crystal, the spin–orbit shifts and the glass's ε∞, which are VASP's.", "check_against_measurements": {"summary": "This method failed its check, against 20 barriers for holes by photoemission on MoS₂ and WS₂ of one or more layers. A change of insulator was 1.31 eV off (root mean square), where 0.5 was allowed and predicting no change gives 1.28. The values were 1.0 eV off, and the worst, one each of TiO₂ and ZnO, 2.5 eV. Three changes of channel on silica were 0.95 eV off, against 0.57. Six conduction edges by internal photoemission were from 0.4 eV too low to 1.4 eV too high. These figures are from before hydrogen was tethered to the anions in the melt. The channel's gap, which the barrier for electrons subtracts, is unchecked, as are the density, the permittivity and the bonds.", "properties": {}}, "caveats": ["The barriers rest on the dipoles of the film's faces, which the potential and the assumed amount of hydrogen set, and the standard errors leave that out. The potential feels no long-range field, and nothing keeps a film unpolarised. So a stack's barriers are for the film's middle, between faces whose own can differ by 2 eV. An insulator that is grown on a sheet may meet it quite differently, and its screening of the sheet's gap isn't included.", "A stack has a gap if r²SCAN gives it over 0.3 eV at its one k-point. The others are averaged in, and the mean is unsound if they are the majority.", "By our own rule, a cell is partly crystallised if its cations' strongest Bragg peak is over half a perfect crystal's. Glassy ones have 0.15 to 0.4 of it, and some lie between.", "The hybrid's gaps of these glasses can miss those of real films by about 2 eV either way. Silica's is 9.9 eV against a measured 8.9 (Afanas'ev and Stesmans, 2000).", "The quick quench leaves defects in some films, such as molecules of water, or silicon with under four anions."], "against_photoemission": "This very pair wasn't compared. In the check's SiO₂ on multilayer WSe₂, the insulator's conduction edge over the channel's valence edge is 0.41 eV below one group's measured value. This design may miss by another amount.", "this_stack": {"electron_barrier_ev": 1.846, "hole_barrier_ev": 6.411, "r2scan_gap_at_one_k_point_ev": 2.297}, "mean_of_all_stacks": {"electron_barrier_ev": 2.631, "hole_barrier_ev": 5.627, "percent_with_a_gap": 93.75}, "partly_crystallised": false, "strongest_bragg_peak_of_the_cations": 0.252, "closest_pair_across_without_hydrogen": {"atoms": "Se–O", "angstrom": 2.95}, "hydrogens_on_no_anion": 0, "oxygens_with_two_or_more_hydrogens": 0, "silicons_with_under_four_anions": 0, "quench_ps": 14.1, "structure_from_learned_potential": {"lattice_angstrom": [[11.424, 0.0, 0.0], [-5.712, 9.894, 0.0], [0.0, 0.0, 27.877]], "sites_fractional": [["W", 0.1802, 0.6752, 0.0596], ["Se", 0.848, 0.3431, 0.9997], ["Se", 0.8465, 0.3405, 0.1191], ["W", 0.3472, 0.0093, 0.0591], ["Se", 0.0137, 0.6747, 0.9999], ["Se", 0.014, 0.6757, 0.1194], ["W", 0.1809, 0.1762, 0.0594], ["Se", 0.847, 0.841, 0.9996], ["Se", 0.848, 0.8439, 0.119], ["W", 0.3481, 0.5095, 0.0601], ["Se", 0.0154, 0.1766, 0.9993], ["Se", 0.0135, 0.175, 0.1187], ["W", 0.5139, 0.8417, 0.0588], ["Se", 0.1818, 0.5091, 0.0002], ["Se", 0.18, 0.5084, 0.1193], ["W", 0.5147, 0.3428, 0.0599], ["Se", 0.1802, 0.0091, 0.9997], ["Se", 0.1804, 0.0092, 0.1189], ["W", 0.6813, 0.6753, 0.06], ["Se", 0.3486, 0.3442, 0.0007], ["Se", 0.3473, 0.342, 0.1194], ["W", 0.8481, 0.0093, 0.0587], ["Se", 0.515, 0.6742, 0.0004], ["Se", 0.5148, 0.6772, 0.1194], ["W", 0.6803, 0.1758, 0.0587], ["Se", 0.3465, 0.8413, 0.9996], ["Se", 0.3481, 0.8431, 0.1186], ["W", 0.8473, 0.5086, 0.0598], ["Se", 0.5135, 0.1767, 0.9996], ["Se", 0.5142, 0.1749, 0.1189], ["W", 0.0137, 0.8417, 0.0594], ["Se", 0.6811, 0.5089, 0.0002], ["Se", 0.681, 0.5089, 0.1198], ["W", 0.014, 0.3419, 0.0594], ["Se", 0.6807, 0.0086, 0.999], ["Se", 0.6807, 0.0089, 0.1172], ["O", 0.0706, 0.6731, 0.3872], ["O", 0.7195, 0.708, 0.7431], ["O", 0.5389, 0.2975, 0.7319], ["O", 0.7379, 0.5728, 0.8112], ["O", 0.4514, 0.6905, 0.8045], ["O", 0.2563, 0.3682, 0.2385], ["O", 0.6472, 0.7176, 0.3306], ["Si", 0.3563, 0.4644, 0.2802], ["Si", 0.7222, 0.0001, 0.4451], ["O", 0.4447, 0.1337, 0.2686], ["Si", 0.0137, 0.9417, 0.3221], ["O", 0.7459, 0.8864, 0.5696], ["Si", 0.1638, 0.6383, 0.7923], ["O", 0.0878, 0.7301, 0.5739], ["Si", 0.4562, 0.4029, 0.4669], ["O", 0.9101, 0.4356, 0.6035], ["O", 0.8921, 0.3179, 0.5151], ["O", 0.8183, 0.9719, 0.4794], ["O", 0.85, 0.4908, 0.3469], ["O", 0.0063, 0.5523, 0.7767], ["Si", 0.2311, 0.6007, 0.5243], ["O", 0.4044, 0.0699, 0.7852], ["Si", 0.8312, 0.8877, 0.5235], ["O", 0.4622, 0.9197, 0.5515], ["O", 0.8512, 0.0401, 0.6506], ["O", 0.2021, 0.0206, 0.433], ["Si", 0.4402, 0.3515, 0.3649], ["O", 0.8889, 0.9093, 0.3579], ["Si", 0.5238, 0.3555, 0.6815], ["O", 0.7385, 0.783, 0.2414], ["O", 0.3338, 0.9045, 0.4702], ["O", 0.6188, 0.3348, 0.6429], ["Si", 0.7238, 0.9089, 0.626], ["Si", 0.2125, 0.9355, 0.4777], ["O", 0.9347, 0.3043, 0.6761], ["O", 0.6356, 0.2667, 0.8143], ["O", 0.7335, 0.9595, 0.2989], ["O", 0.233, 0.9167, 0.7195], ["O", 0.6779, 0.27, 0.4678], ["Si", 0.8315, 0.9468, 0.2474], ["O", 0.2407, 0.0209, 0.5265], ["O", 0.6632, 0.3218, 0.2849], ["O", 0.0121, 0.7304, 0.7335], ["O", 0.6264, 0.4711, 0.4829], ["O", 0.592, 0.9783, 0.2246], ["O", 0.2685, 0.922, 0.3612], ["Si", 0.9651, 0.1987, 0.6475], ["Si", 0.4638, 0.9314, 0.6096], ["O", 0.3559, 0.3652, 0.3217], ["O", 0.1074, 0.6041, 0.4972], ["Si", 0.6174, 0.6692, 0.6959], ["O", 0.5572, 0.4473, 0.8868], ["Si", 0.2541, 0.3614, 0.5391], ["O", 0.2506, 0.6268, 0.7473], ["O", 0.183, 0.4417, 0.5204], ["O", 0.4936, 0.6897, 0.7115], ["O", 0.3302, 0.8265, 0.636], ["O", 0.3115, 0.565, 0.3039], ["O", 0.2464, 0.6454, 0.5784], ["Si", 0.0348, 0.6783, 0.5216], ["O", 0.77, 0.7361, 0.4997], ["O", 0.6069, 0.1004, 0.3082], ["Si", 0.9191, 0.5515, 0.3984], ["B", 0.5711, 0.1869, 0.2874], ["B", 0.9677, 0.5951, 0.736], ["Si", 0.7356, 0.8717, 0.3491], ["Si", 0.1764, 0.7096, 0.6194], ["O", 0.3074, 0.241, 0.8968], ["Si", 0.5994, 0.2241, 0.6034], ["O", 0.1811, 0.1019, 0.6045], ["O", 0.9703, 0.2392, 0.5904], ["Si", 0.1415, 0.0684, 0.549], ["Si", 0.2379, 0.2423, 0.6342], ["O", 0.8311, 0.0406, 0.2079], ["O", 0.1111, 0.2254, 0.6653], ["Si", 0.6587, 0.6578, 0.278], ["Si", 0.3209, 0.7016, 0.2833], ["O", 0.121, 0.5703, 0.6537], ["O", 0.4809, 0.0797, 0.6202], ["O", 0.171, 0.2065, 0.5212], ["Si", 0.9664, 0.4559, 0.6597], ["O", 0.5915, 0.9225, 0.6303], ["O", 0.0654, 0.8007, 0.484], ["O", 0.1488, 0.065, 0.3444], ["O", 0.3718, 0.703, 0.4951], ["Si", 0.5823, 0.3021, 0.4983], ["O", 0.5999, 0.4313, 0.3555], ["Si", 0.1427, 0.7782, 0.3431], ["Si", 0.4362, 0.8661, 0.4974], ["O", 0.8961, 0.5046, 0.7], ["B", 0.1157, 0.8098, 0.7007], ["Si", 0.3508, 0.6, 0.8483], ["O", 0.3095, 0.682, 0.2255], ["O", 0.9156, 0.4286, 0.4285], ["Si", 0.7844, 0.6121, 0.4809], ["O", 0.8331, 0.611, 0.4265], ["O", 0.423, 0.4244, 0.4134], ["O", 0.8698, 0.5774, 0.5182], ["O", 0.3658, 0.2736, 0.6665], ["O", 0.4414, 0.8784, 0.7477], ["O", 0.6847, 0.918, 0.3942], ["Si", 0.327, 0.9196, 0.7632], ["O", 0.2852, 0.3656, 0.5955], ["Si", 0.8318, 0.2972, 0.4618], ["O", 0.7017, 0.7746, 0.6542], ["Si", 0.5907, 0.9681, 0.2816], ["O", 0.4089, 0.682, 0.8985], ["O", 0.1006, 0.7757, 0.6551], ["O", 0.5679, 0.2818, 0.554], ["O", 0.1989, 0.5754, 0.8387], ["Si", 0.4106, 0.3629, 0.8612], ["B", 0.7301, 0.6395, 0.7781], ["O", 0.4378, 0.2528, 0.4731], ["O", 0.1967, 0.7146, 0.3038], ["O", 0.0329, 0.811, 0.3182], ["O", 0.5723, 0.5155, 0.6831], ["Si", 0.8777, 0.3022, 0.5726], ["O", 0.3425, 0.4563, 0.8535], ["O", 0.3949, 0.195, 0.3742], ["Si", 0.4135, 0.7243, 0.7512], ["O", 0.9859, 0.9539, 0.5403], ["O", 0.3998, 0.4454, 0.5108], ["O", 0.7436, 0.5805, 0.2831], ["O", 0.7218, 0.1988, 0.5878], ["O", 0.9743, 0.9805, 0.2712], ["Si", 0.2568, 0.0516, 0.3787], ["Si", 0.7163, 0.4551, 0.3173], ["O", 0.509, 0.555, 0.2588], ["O", 0.4634, 0.8307, 0.3008], ["O", 0.8083, 0.1617, 0.435], ["O", 0.4195, 0.3011, 0.81], ["Si", 0.5002, 0.233, 0.7852], ["O", 0.5783, 0.9492, 0.4695], ["O", 0.2294, 0.8013, 0.802], ["H", 0.2392, 0.4123, 0.2122], ["H", 0.4273, 0.1989, 0.2532], ["H", 0.6879, 0.0126, 0.2109], ["H", 0.3156, 0.7525, 0.2049], ["H", 0.4191, 0.7707, 0.8992], ["H", 0.3366, 0.1784, 0.9057], ["H", 0.633, 0.4983, 0.8652], ["H", 0.7061, 0.3603, 0.8139]]}, "structure_after_r2scan": {"lattice_angstrom": [[11.424, 0.0, 0.0], [-5.712, 9.894, 0.0], [0.0, 0.0, 27.877]], "sites_fractional": [["W", 0.2187, 0.731, 0.0589], ["Se", 0.8864, 0.3993, 0.9985], ["Se", 0.8854, 0.3976, 0.1184], ["W", 0.3866, 0.0655, 0.0588], ["Se", 0.0526, 0.7314, 0.9989], ["Se", 0.0526, 0.7314, 0.119], ["W", 0.2194, 0.2325, 0.0588], ["Se", 0.8859, 0.8978, 0.9991], ["Se", 0.8869, 0.8992, 0.1188], ["W", 0.3865, 0.5658, 0.0591], ["Se", 0.0531, 0.2316, 0.9986], ["Se", 0.0522, 0.2315, 0.1189], ["W", 0.5529, 0.8983, 0.0586], ["Se", 0.2194, 0.5646, 0.999], ["Se", 0.218, 0.5635, 0.1186], ["W", 0.5526, 0.3986, 0.0589], ["Se", 0.2193, 0.0649, 0.9994], ["Se", 0.2197, 0.0654, 0.1187], ["W", 0.7198, 0.7319, 0.0594], ["Se", 0.3863, 0.3999, 0.9992], ["Se", 0.386, 0.3988, 0.1189], ["W", 0.8865, 0.0654, 0.0587], ["Se", 0.554, 0.7315, 0.9994], ["Se", 0.5532, 0.7327, 0.1193], ["W", 0.7186, 0.2325, 0.058], ["Se", 0.3856, 0.8977, 0.9989], ["Se", 0.3862, 0.8982, 0.1185], ["W", 0.8862, 0.5653, 0.0589], ["Se", 0.5516, 0.2325, 0.9984], ["Se", 0.553, 0.2319, 0.1187], ["W", 0.0526, 0.8977, 0.059], ["Se", 0.7193, 0.5654, 0.9991], ["Se", 0.7195, 0.5648, 0.1191], ["W", 0.0522, 0.3975, 0.0586], ["Se", 0.7195, 0.065, 0.9985], ["Se", 0.7192, 0.0669, 0.1173], ["O", 0.0605, 0.6597, 0.388], ["O", 0.7009, 0.6891, 0.7445], ["O", 0.5282, 0.2894, 0.7336], ["O", 0.7211, 0.5486, 0.8103], ["O", 0.444, 0.6874, 0.803], ["O", 0.2479, 0.3458, 0.2396], ["O", 0.6321, 0.7028, 0.3301], ["Si", 0.3488, 0.452, 0.2784], ["Si", 0.7127, 0.9853, 0.4458], ["O", 0.447, 0.1218, 0.2619], ["Si", 0.0026, 0.9246, 0.3222], ["O", 0.7345, 0.8695, 0.5701], ["Si", 0.1555, 0.6255, 0.793], ["O", 0.0809, 0.7166, 0.5736], ["Si", 0.4463, 0.387, 0.4673], ["O", 0.8974, 0.4201, 0.6045], ["O", 0.8829, 0.3045, 0.5159], ["O", 0.8091, 0.9581, 0.4804], ["O", 0.8403, 0.4761, 0.3472], ["O", 0.997, 0.5389, 0.7782], ["Si", 0.2209, 0.5848, 0.5243], ["O", 0.3918, 0.0555, 0.7825], ["Si", 0.8205, 0.872, 0.524], ["O", 0.4501, 0.9043, 0.5522], ["O", 0.8398, 0.0241, 0.6506], ["O", 0.1941, 0.0084, 0.4336], ["Si", 0.4317, 0.3405, 0.3645], ["O", 0.8761, 0.888, 0.3578], ["Si", 0.5122, 0.3408, 0.6824], ["O", 0.7287, 0.7727, 0.2415], ["O", 0.3247, 0.8907, 0.4707], ["O", 0.6073, 0.3176, 0.6443], ["Si", 0.7122, 0.8922, 0.6265], ["Si", 0.2034, 0.922, 0.4779], ["O", 0.9213, 0.2868, 0.6765], ["O", 0.6219, 0.2453, 0.8144], ["O", 0.7269, 0.9481, 0.3004], ["O", 0.2167, 0.9004, 0.718], ["O", 0.6683, 0.2553, 0.4694], ["Si", 0.8249, 0.936, 0.2472], ["O", 0.2305, 0.0062, 0.527], ["O", 0.6577, 0.3165, 0.2819], ["O", 0.9978, 0.7136, 0.734], ["O", 0.6165, 0.4559, 0.4844], ["O", 0.5788, 0.9487, 0.2249], ["O", 0.259, 0.9094, 0.3618], ["Si", 0.9533, 0.1827, 0.6479], ["Si", 0.4515, 0.9145, 0.6103], ["O", 0.3476, 0.3599, 0.323], ["O", 0.098, 0.5896, 0.4971], ["Si", 0.6039, 0.653, 0.6963], ["O", 0.5378, 0.4191, 0.8903], ["Si", 0.2425, 0.3451, 0.5393], ["O", 0.2381, 0.612, 0.7469], ["O", 0.1729, 0.4259, 0.5197], ["O", 0.4786, 0.6729, 0.7099], ["O", 0.3174, 0.8082, 0.6363], ["O", 0.3062, 0.5574, 0.299], ["O", 0.2338, 0.6255, 0.5788], ["Si", 0.0261, 0.6645, 0.5215], ["O", 0.7592, 0.7208, 0.4999], ["O", 0.6111, 0.0976, 0.3044], ["Si", 0.9091, 0.5371, 0.3985], ["B", 0.5715, 0.1801, 0.2825], ["B", 0.9564, 0.5788, 0.7375], ["Si", 0.7244, 0.856, 0.349], ["Si", 0.1641, 0.6905, 0.6198], ["O", 0.2761, 0.2367, 0.8969], ["Si", 0.5872, 0.2076, 0.6044], ["O", 0.1696, 0.0867, 0.6049], ["O", 0.959, 0.2241, 0.5908], ["Si", 0.1303, 0.0525, 0.5493], ["Si", 0.2265, 0.2268, 0.6348], ["O", 0.8239, 0.0347, 0.2102], ["O", 0.0993, 0.2096, 0.6657], ["Si", 0.6496, 0.6462, 0.2773], ["Si", 0.3194, 0.6992, 0.2828], ["O", 0.1097, 0.5505, 0.6539], ["O", 0.4691, 0.0629, 0.6211], ["O", 0.1588, 0.1901, 0.5215], ["Si", 0.9544, 0.4392, 0.6608], ["O", 0.5797, 0.9058, 0.6306], ["O", 0.0565, 0.7866, 0.484], ["O", 0.1353, 0.049, 0.3456], ["O", 0.3621, 0.6883, 0.4958], ["Si", 0.5715, 0.2864, 0.4995], ["O", 0.5911, 0.4168, 0.3549], ["Si", 0.1347, 0.7643, 0.3437], ["Si", 0.4263, 0.8516, 0.498], ["O", 0.8855, 0.4873, 0.7015], ["B", 0.1001, 0.7908, 0.7007], ["Si", 0.3488, 0.5945, 0.8478], ["O", 0.3184, 0.7064, 0.2252], ["O", 0.905, 0.4144, 0.4293], ["Si", 0.7744, 0.5968, 0.4815], ["O", 0.8217, 0.5949, 0.4271], ["O", 0.4169, 0.4123, 0.414], ["O", 0.8611, 0.5634, 0.5186], ["O", 0.3545, 0.2571, 0.6667], ["O", 0.4269, 0.8646, 0.7433], ["O", 0.6765, 0.9022, 0.3953], ["Si", 0.3141, 0.9055, 0.761], ["O", 0.2724, 0.3494, 0.5958], ["Si", 0.8221, 0.283, 0.4625], ["O", 0.6916, 0.7595, 0.6552], ["Si", 0.5856, 0.9568, 0.2819], ["O", 0.4111, 0.6711, 0.898], ["O", 0.0837, 0.7516, 0.6553], ["O", 0.5543, 0.2653, 0.5552], ["O", 0.1951, 0.568, 0.8394], ["Si", 0.3938, 0.3471, 0.8625], ["B", 0.7121, 0.6182, 0.7786], ["O", 0.4283, 0.2372, 0.4735], ["O", 0.1906, 0.6999, 0.3059], ["O", 0.0248, 0.7959, 0.3184], ["O", 0.5598, 0.5006, 0.6817], ["Si", 0.8663, 0.2875, 0.5734], ["O", 0.3445, 0.4529, 0.8484], ["O", 0.383, 0.1829, 0.3736], ["Si", 0.4011, 0.7117, 0.7497], ["O", 0.9751, 0.937, 0.5408], ["O", 0.3888, 0.4274, 0.5114], ["O", 0.7398, 0.5751, 0.2847], ["O", 0.7099, 0.1835, 0.5879], ["O", 0.9655, 0.9654, 0.2716], ["Si", 0.2462, 0.0387, 0.3788], ["Si", 0.709, 0.4449, 0.3165], ["O", 0.5025, 0.5384, 0.2576], ["O", 0.4579, 0.8261, 0.3051], ["O", 0.7977, 0.1471, 0.4358], ["O", 0.4041, 0.279, 0.8126], ["Si", 0.4872, 0.2177, 0.7862], ["O", 0.5691, 0.934, 0.4706], ["O", 0.2193, 0.789, 0.8004], ["H", 0.2323, 0.3738, 0.2089], ["H", 0.4288, 0.1827, 0.2437], ["H", 0.6749, 0.9909, 0.2104], ["H", 0.3874, 0.7864, 0.2091], ["H", 0.4224, 0.7595, 0.9027], ["H", 0.2826, 0.1605, 0.908], ["H", 0.6163, 0.4721, 0.8703], ["H", 0.6925, 0.3384, 0.8168]]}, "definitions": "The barrier for holes is the channel's valence edge less the insulator's, and that for electrons is the insulator's conduction edge less the channel's. By our own rule, the glass's valence edge passes over one filled level for every 20 anions, which in oxides usually puts it 0.2 to 0.7 eV under the highest, and with nitrogen can put it further. Its conduction edge passes over up to as many empty levels that are spread over fewer than ten atoms.", "run_times": ["r²SCAN and HSE06 on the channel in our DFT code, 2 runs (3 to 12 atoms): 24 to 45 s each on 16 vCPUs (AMD EPYC, Intel Xeon).", "melt, quench and vibrations of the glass with PET-MAD, 6 runs (118 atoms): 2,269 to 2,342 s each on 4 vCPUs (AMD EPYC).", "r²SCAN relaxation of the glass in our DFT code, 6 runs (118 atoms): 123 to 298 s each on 16 vCPUs (AMD EPYC).", "levels of the glass in our DFT code, once with HSE06 and twice with dielectric-dependent PBE0, 6 runs (118 atoms): 240 to 403 s each on 16 vCPUs (AMD EPYC, Intel Xeon).", "melt and quench of the film with PET-MAD, 16 runs (142 atoms): 2,464 to 4,456 s each on 4 vCPUs (AMD EPYC).", "relaxation of the sheet on the film with PET-MAD and D3, 16 runs (178 atoms): 464 to 859 s each on 4 vCPUs (AMD EPYC).", "r²SCAN+rVV10 relaxation of the stack in our DFT code, 16 runs (178 atoms): 74 to 267 s each on 16 vCPUs (AMD EPYC, Intel Xeon)."]}